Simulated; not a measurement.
{"film": "Cu", "face": "Cu(111)", "precursor": "Cu(P(CH3)3)Cp", "co_reactants": ["O2"], "abbreviations": {"CpH": "cyclopentadiene, C5H6", "Cp": "cyclopentadienyl, C5H5"}, "about": "A calculated cycle of thermal atomic layer deposition (ALD), in growth on one face of the film itself, so it says nothing of nucleation on another material. Its values are calculated, and use a measurement only where they say so. The precursor and the process may never have been tried, and volatility wasn't calculated. * marks an adsorbed species, (g) a gas and (s) a solid. Formulas show which atoms are joined, and no multiple bonds.", "caveat": "In rev-vdW-DF2's tests of this slab with Cl, CO and an adatom, a finer k-mesh than the energies' moved an energy of adsorption by up to 0.02 eV (1.4%), a wider cell (where the site was the same) by 0.03 eV (2.2%), and more held layers by 0.04 eV (3.0%), where the percentages are of those energies' mean size.", "series": ["Thermal ALD on Cu(111) with O2, in which the metal's precursor changes", "Thermal ALD on Cu(111) from Cu(P(CH3)3)Cp, in which the co-reactant changes", "Thermal ALD from Cu(P(CH3)3)Cp and O2, in which the film or its face changes"], "conditions": "Cu(P(CH3)3)Cp at 10 Pa for 2 s, then O2 at 100 Pa for 10 s, each followed by 5 s in vacuum.", "method": {"slab": "The slab was cut from the crystal at rev-vdW-DF2's lattice (a = 3.608 Å), and is 6.2 Å thick, with its lowest 50% of atoms held.", "dft": "Plane-wave PAW DFT in our DFT code. Each adsorbed fragment and each step was calculated alone on a slab about 11 to 14 Å wide. Learned potentials proposed poses and paths, and rev-vdW-DF2 gave the structures and the adsorbates' harmonic vibrations. r²SCAN+rVV10, optB88-vdW and RPBE are single points on those. optB88-vdW is close kin to rev-vdW-DF2, so their agreement shows little. RPBE has no dispersion, and can leave a molecule unbound on those structures, which acts as a false barrier to its landing, so its kinetics means little for bulky precursors.", "network": "The steps were listed by rule: the loss of each ligand, the scissions of small fragments, chosen transfers of H and of ligands, and the ways to volatile products. A step outside that list may be faster. A metal complex or silane that any of our cycles doses is taken only in the pose in which it lands, even where a step makes it on the face. Some have a form that is lower by 0.2 to about 2 eV, so such a step can be far too slow. A larger ligand breaks down only by the one or two routes that a rough search with the learned potential PET-MAD found easiest, and takes H in one order. That choice matters: for one Ru precursor, adding other cycles' carbon fragments cut the growth 7 to 600 times, and the precursor's own deposition thousands of times.", "rates": "Harmonic transition-state theory, on the adsorbates' own modes less a saddle's lowest, with those under 50 cm⁻¹ raised to that, and ideal gases with their full entropy. There's no tunnelling, and equivalent paths count once. Diffusion and a molecule's landing in its adsorbed state are assumed to have no barrier. An atom joins or leaves a solid, with no barrier, as a bare adatom. On a flat face a lone one usually lies well above the solid, so the last ligand may leave more easily at a real step or island. A metal atom can also do so with one of the face's O, as at a kink, and in a further run with one halogen. Either can give etching, which may or may not be real. Where DFT's layers of a compound film's own elements, or of Al or Zn, gather into islands, atoms also pass straight between those and the solids, which can speed etching as well as growth, though a step's values are a lone adatom's. Other atoms first have to leave theirs.", "simulation": "Our own mean-field rate equations, with 15 sites a nm² and nothing fitted to measurements, ran from the clean face for up to 100 cycles. Residues can go on building up for thousands, so even a growth that isn't marked as still changing may later fall, or stop. By-products never return, one with a metal, Si or B but no C or H leaves no faster than its vapour pressure in that functional allows (where it isn't also a reactant, and the calculated solids and 100 Pa of O2 can make it up; RPBE's is often many powers of ten above the others', and can give false etching), and the face keeps its structure. In a cycle, residues stay on top and block the face, and a solid that their chemical potentials favour is only noted. The precursor was also run by itself, on the steps that all its cycles on this face share, and once more with its metal's carbides, nitrides, oxides and phosphides free to grow and one atomic layer of the film within reach. Any carbon of its own can also become graphite, with no barrier, in a third such run, and in no other. In those three its own O, and its N except on a nitride, are crowded as its other fragments are. No other solid has a surface of its own, so the model can miss the growth of an oxide that ends a real window. The cycles ended sooner only where they repeated exactly, or were very slow to integrate. Any others are marked as still changing if their deposit varied by over 5% plus 0.005 atoms a nm² in the last 30, unless they swing. A swing's mean can depend on the time steps. Bare foreign adatoms that are under 1e-20 a site name no solid, unless the face also holds islands of them, or bare carbon chains.", "crowding": "A fragment's binding weakens as in DFT's layers of it, or of one with the same two or more atoms other than H, and steeply beyond the densest, which a small cell can make too sharp for a large ligand. Any other, and NH3, is raised by the layer's spreading pressure times its van der Waals footprint, and if it's volatile by at most its binding. Any attraction in DFT's layers is left out, unless single atoms gather into islands. A gas with a calculated vapour pressure counts as volatile above 1e-4 Pa, a sharp switch that can itself start or stop the growth. Only this cycle's own layers lend their curves, so another cycle on this face may crowd the same fragment differently. A molecule that may lie on top of the layer takes almost no room, so one that evaporates slowly can pile up past a layer. A metal complex's saddle is raised as its reactants are, and any other by the mean of its two sides. There are no hydrogen bonds between unlike species, so NH3 and H2O are hindered too much. In 5678 of our rev-vdW-DF2 calculations of a fragment or a saddle in a layer of another, made after this rule was chosen, the mean rise was 0.52 eV, and 0.80 eV by this rule, whose mean error was 0.50 eV (77% of the rises' mean size). 40% of those layers were of O, CO, Cl or F, and 75% on pure metals. A full layer can jam, since a step's products need their whole size in it, which can give a false lack of growth. Growth can be very sensitive to those sizes: making one residue 7% smaller cut one cycle's a hundredfold, and giving fragments that differ only in H their own sizes, in place of one, moved some onsets by over 200 K, in several functionals alike. The model also assumes that H crowds only H, that bare metal atoms crowd only each other, that a co-reactant's own O, N, halogen, Si, B, Al or Zn species crowd only each other (but for O beside a halide or oxide precursor), and that all the rest crowd each other. In DFT's layers those groups do crowd each other. The assumption stands in for a real layer's defects and for reactions on top of it, so the groups' amounts can add up to more than a real face holds. One further run has a single group. Where a layer was calculated in two cells, and its lone fragment binds more strongly in the wider one than in the narrower, that gain is left out, as is any smaller repulsion."}, "checks_against_measurements": ["This model missed our pass mark against published processes (70% of each outcome right, and temperatures within 50 K, better than guessing their median and 75% in order). So did an earlier version, whose cases guided its changes. It ran at its own doses, on flat faces, and is fitted to no case, but wasn't built blind to any. Growth counted, self-limited or not, at any temperature that the paper tried, unless one foreign solid stayed favoured. The figures are rev-vdW-DF2's. Its new cases are too few for a pass. Of 6 processes that grew the metal, it grew it in 3, but all of those are just old cases with one more dose. In 6 that grew an oxide or a nitride, it grew no metal, but nothing else either. For 7 precursors, its temperatures of decomposition were a mean 219 K from the published ones (42% of the absolute temperature; +162 K with its sign), or 120 K (23%; +40 K) if their carbon can become graphite, against 85 K for guessing their median. Many of the published ones are only upper bounds, and one is disputed. On the old cases, which are no test of the changes, it grew the metal in 19 of the 24 that did (RPBE in 4, and rev-vdW-DF2 in 2 if every adsorbate crowds every other), and wrongly in 3 of the 11 that didn't. It was off by 78 K (16%; +58 K) in 18 lowest reported temperatures of growth, against 47 K for guessing, and by 267 K (50%; +255 K) in 8 of decomposition, or 126 K (24%; +37 K) with graphite, against 86 K. Temperatures outside 50 to 650 °C count as those ends, and without graphite 9 of the 15 precursors didn't decompose below 650 °C. Most of the processes that grew the metal burn the ligands of Ru, Rh or Ir, and none confirms the model's growth from a chloride, or of a silicide or an aluminide.", "The model also missed our pass mark on published processes for Co, Cu, Ni, Pt, W and four nitrides, with no silicide or aluminide among them. They were listed beforehand, but the model was then changed after runs on closely related cycles, and a few weren't calculated. In rev-vdW-DF2 it grew the metal in 13 of 15 that did (7 if every adsorbate crowds every other, and 4 in RPBE), though two of those were only a Cu precursor's own decomposition. The count stayed at 13 until more of nitrogen's steps were added, which made it 14, but that came after these results had been seen, so the gain is no test. It grew the metal in just 2 of 12 more that had been set aside as poorer tests. It grew a conducting nitride in 2 of 10 that did, and only from 450 °C. Of 28 that gave an oxide, another nitride or nothing, it wrongly grew the conductor in 11 (4 with that crowding), and nothing in 14. With O₂ or O₃ as the only co-reactant, all 12 processes of Co, Cu, Ni and W really gave oxides, but it gave the metal in 7. It was off by a mean 122 K (23% of the absolute temperature; +89 K with its sign) in 11 lowest reported temperatures of growth, most of all on the nitrides, against 79 K for guessing their median. In 11 temperatures of decomposition, many only bounds and none on Cu or Ni, it was off by 264 K (51%; +264 K), or 135 K (26%; +84 K) with graphite, against 66 K. Those figures count as 650 °C the 2 that didn't grow below that, and the 7 that didn't decompose (1 with graphite).", "Against the tabulated enthalpies of 26 whole reactions of 12 precursors (halides, carbonyls and RuO₄), for each molecule of precursor, the mean absolute error was 1.57 eV (47% of the mean size) in rev-vdW-DF2, 1.59 (47%) in r²SCAN+rVV10, 1.94 (57%) in optB88-vdW and 1.76 (52%) in RPBE. Every one was too far uphill in every method, so the methods' spread doesn't show this error. VASP repeated three of them in all but RPBE, and was a further 0.05 to 0.36 eV uphill (2% to 13% of the error). In rev-vdW-DF2, 93 differences between them of over 0.3 eV (5.1 on average) were 15% off, and 95% had the right sign. So rev-vdW-DF2 missed our pass mark (0.5 eV and 15%). For 3 that burn two precursors' ligands, the mean absolute error was 5.53 eV (8.9% of the mean size) in rev-vdW-DF2, 4.46 (7.1%) in r²SCAN+rVV10, 5.67 (9.1%) in optB88-vdW and 4.88 (7.8%) in RPBE. So rev-vdW-DF2 missed our pass mark (the same).", "Against 15 barriers of small molecules on Ru, Rh, Ir and NiAl, derived from measurements (three are those of functionals that match molecular beams, one of them RPBE), the mean absolute error was 0.41 eV (46% of the mean size) in rev-vdW-DF2, 0.50 (55%) in r²SCAN+rVV10, 0.35 (39%) in optB88-vdW and 0.16 (18%) in RPBE. On average rev-vdW-DF2 put the 7 from the gas 0.56 eV (77%) too low, the 5 splittings on the surface 0.29 eV (31%) too low and the 3 recombinations 0.28 eV (22%) too high. In rev-vdW-DF2, 29 differences between them of over 0.2 eV (0.87 on average) were 58% off, and 86% had the right sign. So rev-vdW-DF2 missed our pass mark (0.2 eV and 25%, with differences under 50% off and 85% right in sign). RPBE met it. Trends between faces are barely tested. No measured case had a halogen, a precursor or a large ligand, or was on Mo or a silicide.", "Against 9 binding energies of H, O and small molecules on Ru, Rh and Ir, derived from measurements, the mean absolute error was 0.33 eV (29% of the mean size) in rev-vdW-DF2, 0.49 (43%) in r²SCAN+rVV10, 0.33 (29%) in optB88-vdW and 0.29 (25%) in RPBE. In rev-vdW-DF2, all of them were too strong. RPBE's error is mostly that of NH₃ and two alkanes, which it binds too weakly or not at all. In rev-vdW-DF2, 7 differences between them of over 0.2 eV (0.61 on average) were 25% off, and 100% had the right sign. So rev-vdW-DF2 missed our pass mark (0.2 eV and 25%, with differences under 50% off and 85% right in sign). Trends between faces are barely tested. No measured case had a halogen, a precursor or a large ligand, or was on Mo or a compound."], "this_network": {"fragments": 92, "steps": {"with a saddle": 163, "with no saddle on their lowest proposed path": 1, "with an estimated top": 4}, "layers": 14}, "how_steps_are_given": "Each functional's list is the reaction energy and the barrier (electronic, in eV), and log10 of the rate constant per second at 200, 300 and 400 °C. All are for the bare face, and count from reactants that lie apart, so crowding changes them. A rate is the constant times each reactant's coverage, and a landing's is for one site at its dose's pressure. The bonds and the prefactor are rev-vdW-DF2's, and the prefactor goes with the electronic barrier at 300 °C. The lists of fastest steps rank only scissions, chosen transfers and desorption, and not additions or most other reverse steps, which may be faster.", "cycle": {"simulation": "rev-vdW-DF2's at 300 °C", "outcome": "self-limited growth", "its last cycle's balance for each Cu atom, to two figures, without traces but with side reactions, which an endless supply of gas can make huge": "Cu(P(CH3)3)Cp(g) + 4.5 O2(g) → Cu(s) + P(CH3)3(g) + 0.047 CH3CCH(g) + 2.8 CO2(g) + 0.28 C2H2(g) + 1.3 CO(g) + 2 H2O(g)", "route": "One closed route along that cycle's net flows, for one unit of Cu. Others run beside it, so its net reaction needn't be the balance.", "net": {"reaction": "Cu(P(CH3)3)Cp(g) + 25/4 O2(g) → Cu(s) + P(CH3)3(g) + 5 CO2(g) + 5/2 H2O(g)", "agreement": "The functionals agree on the sign at 300 °C, where they differ by up to 0.53 eV, or 2% of its mean size.", "by_other_methods": {"about": "Enthalpy at 298 K, partly from measurement. The gases and the solid's free atoms are in each method, in Gaussians, with rev-vdW-DF2's vibrations. The atoms condense by their elements' measured enthalpies of sublimation (CRC Handbook, 2000), and a compound forms from its elements in rev-vdW-DF2. It has no spin–orbit coupling, whose lowering of a heavy atom would put deposition further downhill. No rate or simulation uses it. Against the tabulated enthalpies of 12 reductions of gaseous halides and oxides by H₂, the mean absolute error was 0.46 eV (20% of the mean size) in ωB97M-V, 0.55 (23%) in ωB97M(2) and 0.35 (15%) in CCSD(T). So ωB97M-V missed our pass mark (0.5 eV and 15%). On the 26 reactions by which the slabs' methods were checked, the mean absolute error was 0.72 eV (21% of the mean size) in ωB97M-V, 0.85 (25%) in ωB97M(2) and 0.32 (9.4%) in CCSD(T). On the 3 that burn ligands, the mean absolute error was 1.68 eV (2.7% of the mean size) in ωB97M-V, 1.68 (2.7%) in ωB97M(2) and 0.32 (2.1%) in CCSD(T) (on the 1 that gave a value). No scored case had Rh or Ir.", "enthalpy_at_25_°C_eV": {"CCSD(T)": -27.66, "ωB97M-V": -27.64, "ωB97M(2)": -27.31}}}, "doses": [{"dose": "Cu(P(CH3)3)Cp", "sum": "Cu(P(CH3)3)Cp(g) → Cu(s) + P(CH3)3(g) + (Cp)*", "steps": [{"step": "Cu(P(CH3)3)Cp(g) → Cu(P(CH3)3)(Cp)*", "rev-vdW-DF2": [-1.71, 0.0, 3.8, 3.7, 3.7], "r²SCAN+rVV10": [-2.17, 0.0, 3.8, 3.7, 3.7], "optB88-vdW": [-1.86, 0.0, 3.8, 3.7, 3.7], "RPBE": [0.12, 0.12, -2.1, -1.7, -1.4]}, {"step": "Cu(P(CH3)3)(Cp)* → Cu(P(CH3)3)* + (Cp)*", "note": "Its lowest proposed path had no saddle. Any further barrier is the height of a pose on that path over the lowest one.", "rev-vdW-DF2": [-0.26, 0.03, 11.6, 11.7, 11.7], "r²SCAN+rVV10": [-0.29, 0.0, 12.2, 12.2, 12.1], "optB88-vdW": [-0.21, 0.09, 11.0, 11.2, 11.3], "RPBE": [-0.36, 0.08, 11.2, 11.3, 11.4], "log10_prefactor": 12.0}, {"step": "Cu(P(CH3)3)* → Cu* + P(CH3)3*", "rev-vdW-DF2": [0.17, 0.7, 5.1, 6.4, 7.3], "r²SCAN+rVV10": [0.14, 0.63, 5.8, 6.9, 7.7], "optB88-vdW": [0.17, 0.71, 5.0, 6.3, 7.2], "RPBE": [0.54, 1.05, 1.4, 3.3, 4.6], "bonds_at_the_saddle": "Cu–P 2.43 Å", "log10_prefactor": 12.5}, {"step": "P(CH3)3* → P(CH3)3(g)", "rev-vdW-DF2": [1.46, 1.46, 1.7, 4.2, 6.0], "r²SCAN+rVV10": [1.77, 1.77, -1.5, 1.5, 3.7], "optB88-vdW": [1.51, 1.51, 1.2, 3.8, 5.6], "RPBE": [0.48, 0.48, 12.2, 12.8, 13.1], "log10_prefactor": 17.1}, {"step": "Cu* → Cu(s)"}]}, {"dose": "O2", "sum": "(Cp)* + 25/4 O2(g) → 5 CO2(g) + 5/2 H2O(g)", "steps": [{"step": "O2(g) → O2*", "times": "25/4", "rev-vdW-DF2": [-0.99, 0.0, 5.2, 5.1, 5.1], "r²SCAN+rVV10": [-1.16, 0.0, 5.2, 5.1, 5.1], "optB88-vdW": [-1.06, 0.0, 5.2, 5.1, 5.1], "RPBE": [-0.18, 0.0, 3.2, 3.0, 2.9]}, {"step": "O2* → 2 O*", "times": "25/4", "rev-vdW-DF2": [-2.51, 0.09, 12.3, 12.4, 12.5], "r²SCAN+rVV10": [-2.81, 0.12, 12.0, 12.2, 12.4], "optB88-vdW": [-2.51, 0.08, 12.4, 12.6, 12.6], "RPBE": [-2.35, 0.13, 11.9, 12.1, 12.3], "bonds_at_the_saddle": "O–O 1.74 Å", "log10_prefactor": 13.3}, {"step": "(Cp)* + O* → cyclo[CCHCHCHCH]* + OH*", "rev-vdW-DF2": [0.6, 1.12, 2.3, 4.1, 5.4], "r²SCAN+rVV10": [0.58, 1.18, 1.6, 3.5, 4.9], "optB88-vdW": [0.62, 1.18, 1.6, 3.5, 4.9], "RPBE": [0.62, 1.15, 1.9, 3.8, 5.1], "bonds_at_the_saddle": "C–H 1.48 Å, H–O 1.20 Å", "log10_prefactor": 13.9}, {"step": "cyclo[CCHCHCHCH]* + O* → cyclo[CCH(O)CHCHCH]*", "rev-vdW-DF2": [0.2, 0.86, 3.6, 5.2, 6.3], "r²SCAN+rVV10": [0.41, 1.07, 1.3, 3.4, 4.8], "optB88-vdW": [0.16, 0.82, 4.0, 5.6, 6.6], "RPBE": [-0.08, 0.71, 5.2, 6.6, 7.5], "bonds_at_the_saddle": "O–C 2.00 Å", "log10_prefactor": 12.8}, {"step": "cyclo[CCH(O)CHCHCH]* + O* → cyclo[C(O)CCHCHCH]* + OH*", "rev-vdW-DF2": [-0.81, 0.58, 8.4, 9.3, 9.9], "r²SCAN+rVV10": [-0.96, 0.7, 7.1, 8.2, 9.0], "optB88-vdW": [-0.7, 0.62, 7.9, 8.9, 9.6], "RPBE": [-0.48, 0.58, 8.4, 9.3, 9.9], "bonds_at_the_saddle": "C–H 1.28 Å, H–O 1.38 Å", "log10_prefactor": 14.4}, {"step": "cyclo[C(O)CCHCHCH]* → CHCHCHCCO*", "rev-vdW-DF2": [0.61, 1.38, -0.4, 2.2, 3.9], "r²SCAN+rVV10": [0.66, 1.46, -1.2, 1.4, 3.3], "optB88-vdW": [0.59, 1.41, -0.7, 1.9, 3.7], "RPBE": [0.33, 1.24, 1.1, 3.4, 5.0], "bonds_at_the_saddle": "C–C 2.10 Å", "log10_prefactor": 14.3}, {"step": "CHCHCHCCO* → CHCHCHC* + CO*", "rev-vdW-DF2": [0.17, 0.8, 4.9, 6.3, 7.3], "r²SCAN+rVV10": [0.17, 0.88, 4.1, 5.7, 6.8], "optB88-vdW": [0.14, 0.77, 5.3, 6.6, 7.6], "RPBE": [0.06, 0.76, 5.4, 6.7, 7.7], "bonds_at_the_saddle": "C–C 1.98 Å", "log10_prefactor": 13.4}, {"step": "CHCHCHC* + O* → CHCHCHCO*", "rev-vdW-DF2": [-0.66, 0.86, 4.4, 6.0, 7.1], "r²SCAN+rVV10": [-0.52, 0.95, 3.4, 5.2, 6.4], "optB88-vdW": [-0.64, 0.86, 4.3, 5.9, 7.0], "RPBE": [-0.77, 0.89, 4.1, 5.7, 6.9], "bonds_at_the_saddle": "C–O 2.11 Å", "log10_prefactor": 13.5}, {"step": "CHCHCHCO* → CHCHCH* + CO*", "rev-vdW-DF2": [-0.06, 0.68, 6.5, 7.7, 8.6], "r²SCAN+rVV10": [-0.22, 0.62, 7.1, 8.2, 9.0], "optB88-vdW": [0.01, 0.74, 5.8, 7.1, 8.1], "RPBE": [-0.07, 0.67, 6.5, 7.7, 8.6], "bonds_at_the_saddle": "C–C 1.93 Å", "log10_prefactor": 13.7}, {"step": "CHCHCH* + O* → CHCHCHO*", "rev-vdW-DF2": [-0.64, 0.88, 3.8, 5.4, 6.6], "r²SCAN+rVV10": [-0.3, 1.11, 1.4, 3.4, 4.9], "optB88-vdW": [-0.71, 0.84, 4.2, 5.8, 6.9], "RPBE": [-0.99, 0.82, 4.4, 5.9, 7.0], "bonds_at_the_saddle": "C–O 2.02 Å", "log10_prefactor": 13.2}, {"step": "CHCHCHO* + O* → CCHCHO* + OH*", "rev-vdW-DF2": [-0.21, 0.95, 4.6, 6.1, 7.2], "r²SCAN+rVV10": [-0.21, 1.01, 3.9, 5.6, 6.7], "optB88-vdW": [-0.19, 1.0, 4.0, 5.6, 6.8], "RPBE": [-0.19, 1.02, 3.8, 5.5, 6.7], "bonds_at_the_saddle": "C–H 1.40 Å, H–O 1.27 Å", "log10_prefactor": 14.4}, {"step": "CCHCHO* + O* → CCHCO* + OH*", "rev-vdW-DF2": [0.25, 1.18, 3.3, 5.2, 6.6], "r²SCAN+rVV10": [0.32, 1.35, 1.4, 3.7, 5.3], "optB88-vdW": [0.29, 1.22, 2.8, 4.8, 6.3], "RPBE": [0.06, 1.05, 4.6, 6.3, 7.5], "bonds_at_the_saddle": "C–H 1.51 Å, H–O 1.12 Å", "log10_prefactor": 15.6}, {"step": "CCHCO* → CHC* + CO*", "rev-vdW-DF2": [-0.4, 0.33, 9.9, 10.4, 10.8], "r²SCAN+rVV10": [-0.75, 0.19, 11.4, 11.7, 11.9], "optB88-vdW": [-0.33, 0.32, 10.0, 10.5, 10.9], "RPBE": [-0.08, 0.59, 7.2, 8.2, 8.9], "bonds_at_the_saddle": "C–C 1.98 Å", "log10_prefactor": 13.3}, {"step": "CHC* + O* → C2* + OH*", "rev-vdW-DF2": [-0.01, 0.89, 4.9, 6.4, 7.4], "r²SCAN+rVV10": [-0.08, 0.98, 4.0, 5.6, 6.8], "optB88-vdW": [-0.01, 0.89, 4.9, 6.4, 7.4], "RPBE": [0.05, 0.87, 5.1, 6.5, 7.6], "bonds_at_the_saddle": "C–H 1.40 Å, H–O 1.24 Å", "log10_prefactor": 14.2}, {"step": "2 OH* → H2O* + O*", "times": "5/2", "rev-vdW-DF2": [0.55, 0.55, 8.4, 9.3, 9.9], "r²SCAN+rVV10": [0.78, 0.78, 5.9, 7.5, 8.5], "optB88-vdW": [0.56, 0.56, 8.3, 9.3, 9.8], "RPBE": [0.26, 0.34, 10.2, 10.7, 11.0], "bonds_at_the_saddle": "O–H 1.38 Å, H–O 1.11 Å", "log10_prefactor": 14.2}, {"step": "C2* + O* → CCO*", "rev-vdW-DF2": [-1.55, 1.54, -3.0, -0.2, 1.8], "r²SCAN+rVV10": [-1.17, 1.84, -6.2, -2.8, -0.4], "optB88-vdW": [-1.55, 1.54, -3.0, -0.2, 1.8], "RPBE": [-2.01, 1.5, -2.5, 0.2, 2.2], "bonds_at_the_saddle": "C–O 1.82 Å", "log10_prefactor": 13.4}, {"step": "CCO* + O* → CC(O)O*", "rev-vdW-DF2": [0.86, 1.18, 0.2, 2.4, 3.9], "r²SCAN+rVV10": [1.08, 1.3, -1.1, 1.3, 3.0], "optB88-vdW": [0.9, 1.21, -0.1, 2.1, 3.6], "RPBE": [0.78, 1.28, -0.9, 1.5, 3.1], "bonds_at_the_saddle": "C–O 1.79 Å", "log10_prefactor": 12.8}, {"step": "CC(O)O* → CO2* + C*", "rev-vdW-DF2": [0.43, 0.76, 5.6, 7.0, 8.0], "r²SCAN+rVV10": [0.47, 0.78, 5.4, 6.9, 7.9], "optB88-vdW": [0.41, 0.75, 5.7, 7.1, 8.1], "RPBE": [0.1, 0.69, 6.3, 7.6, 8.5], "bonds_at_the_saddle": "C–C 2.13 Å", "log10_prefactor": 13.7}, {"step": "H2O* → H2O(g)", "times": "5/2", "rev-vdW-DF2": [0.31, 0.31, 11.7, 12.1, 12.3], "r²SCAN+rVV10": [0.44, 0.44, 10.2, 10.8, 11.3], "optB88-vdW": [0.32, 0.32, 11.5, 11.9, 12.2], "RPBE": [-0.04, 0.0, 13.0, 13.1, 13.1], "log10_prefactor": 14.8}, {"step": "C* + O* → CO*", "rev-vdW-DF2": [-2.74, 0.99, 3.0, 4.8, 6.1], "r²SCAN+rVV10": [-2.49, 1.15, 1.2, 3.3, 4.8], "optB88-vdW": [-2.74, 0.99, 3.0, 4.8, 6.1], "RPBE": [-3.07, 0.97, 3.2, 5.0, 6.2], "bonds_at_the_saddle": "C–O 2.02 Å", "log10_prefactor": 13.5}, {"step": "CO* + O* → CO2*", "times": "4", "rev-vdW-DF2": [-0.66, 0.68, 6.0, 7.2, 8.1], "r²SCAN+rVV10": [-0.32, 0.81, 4.6, 6.1, 7.1], "optB88-vdW": [-0.69, 0.65, 6.3, 7.5, 8.3], "RPBE": [-1.24, 0.62, 6.6, 7.7, 8.6], "bonds_at_the_saddle": "C–O 1.73 Å", "log10_prefactor": 13.2}, {"step": "CO2* → CO2(g)", "times": "5", "rev-vdW-DF2": [0.14, 0.14, 12.6, 12.7, 12.8], "r²SCAN+rVV10": [0.21, 0.21, 11.9, 12.1, 12.2], "optB88-vdW": [0.19, 0.19, 12.1, 12.3, 12.4], "RPBE": [-0.08, 0.0, 13.0, 13.1, 13.1], "log10_prefactor": 14.0}]}]}, "competing_reactions": {"fastest_steps_of_each_reactant_and_ligand": {"Cu(P(CH3)3)(Cp)*": [{"step": "Cu(P(CH3)3)(Cp)* → Cu(P(CH3)3)* + (Cp)*", "values": "as above"}, {"step": "Cu(P(CH3)3)(Cp)* + O* → Cu(P(CH3)3)* + cyclo[CH(O)CHCHCHCH]*", "note": "Its top isn't a converged saddle, but is held where a learned potential's was.", "rev-vdW-DF2": [0.36, 0.41, 7.3, 8.1, 8.7], "r²SCAN+rVV10": [0.5, 0.61, 5.2, 6.4, 7.2], "optB88-vdW": [0.43, 0.43, 7.5, 8.3, 8.9], "RPBE": [0.25, 0.26, 8.9, 9.5, 9.8], "log10_prefactor": 11.7}, {"step": "Cu(P(CH3)3)(Cp)* → Cu(Cp)* + P(CH3)3*", "rev-vdW-DF2": [-0.28, 0.41, 7.3, 8.1, 8.7], "r²SCAN+rVV10": [-0.3, 0.43, 7.0, 7.9, 8.4], "optB88-vdW": [-0.25, 0.4, 7.4, 8.2, 8.7], "RPBE": [-0.58, 0.52, 6.2, 7.1, 7.8], "bonds_at_the_saddle": "Cu–P 2.50 Å", "log10_prefactor": 11.7}, {"step": "Cu(P(CH3)3)(Cp)* → Cu(P(CH3)3)Cp(g)", "rev-vdW-DF2": [1.71, 1.71, -0.7, 2.4, 4.6], "r²SCAN+rVV10": [2.17, 2.17, -5.5, -1.6, 1.2], "optB88-vdW": [1.86, 1.86, -2.2, 1.1, 3.5], "RPBE": [-0.12, 0.0, 13.0, 13.1, 13.1], "log10_prefactor": 17.5}], "O2*": [{"step": "O2* → 2 O*", "values": "as above"}, {"step": "O2* → O2(g)", "rev-vdW-DF2": [0.99, 0.99, 6.3, 8.0, 9.2], "r²SCAN+rVV10": [1.16, 1.16, 4.5, 6.6, 8.0], "optB88-vdW": [1.06, 1.06, 5.6, 7.4, 8.7], "RPBE": [0.18, 0.18, 13.0, 13.1, 13.1], "log10_prefactor": 16.8}], "P(CH3)3*": [{"step": "P(CH3)3* → P(CH3)3(g)", "values": "as above"}, {"step": "P(CH3)3* → P(CH3)2* + CH3*", "rev-vdW-DF2": [0.85, 1.66, -4.4, -1.4, 0.7], "r²SCAN+rVV10": [0.63, 1.66, -4.4, -1.4, 0.8], "optB88-vdW": [0.95, 1.71, -4.9, -1.8, 0.4], "RPBE": [1.01, 1.84, -6.2, -2.9, -0.5], "bonds_at_the_saddle": "C–P 2.58 Å", "log10_prefactor": 13.3}], "(Cp)*": [{"step": "(Cp)* + O* → cyclo[CCHCHCHCH]* + OH*", "values": "as above"}, {"step": "(Cp)* → cyclo[CCHCHCHCH]* + H*", "rev-vdW-DF2": [1.16, 1.86, -5.2, -2.1, 0.2], "r²SCAN+rVV10": [1.08, 1.89, -5.5, -2.3, 0.0], "optB88-vdW": [1.2, 1.93, -5.9, -2.6, -0.3], "RPBE": [1.2, 1.89, -5.5, -2.3, 0.0], "bonds_at_the_saddle": "C–H 1.81 Å", "log10_prefactor": 14.3}, {"step": "(Cp)* → CHCHCHCHCH*", "rev-vdW-DF2": [1.5, 1.93, -7.5, -4.0, -1.6], "r²SCAN+rVV10": [1.31, 1.86, -6.7, -3.4, -1.1], "optB88-vdW": [1.56, 2.01, -8.3, -4.7, -2.2], "RPBE": [1.61, 2.07, -9.0, -5.3, -2.7], "bonds_at_the_saddle": "C–C 2.40 Å", "log10_prefactor": 12.9}]}, "the_precursor_alone": {"about": "One dose and purge of the precursor on the clean face at 400 °C, in rev-vdW-DF2's simulation.", "gases_given_off_less_taken_up_per_nm2": {"Cu(P(CH3)3)Cp(g)": -4.4, "P(CH3)3(g)": 4.4, "CpH(g)": 1.5, "C2H2(g)": 0.018}, "left_on_each_nm2": {"(Cp)*": 1.7, "cyclo[CCHCHCHCH]*": 0.53, "Cu(cyclo[CCHCHCHCH])*": 0.43, "CHCCHCHC*": 0.19, "C2*": 0.088}, "one_of_its_routes": "Cu(P(CH3)3)Cp(g) → Cu(s) + P(CH3)3(g) + (Cp)*", "steps": [{"step": "Cu(P(CH3)3)Cp(g) → Cu(P(CH3)3)(Cp)*", "values": "as above"}, {"step": "Cu(P(CH3)3)(Cp)* → Cu(P(CH3)3)* + (Cp)*", "values": "as above"}, {"step": "Cu(P(CH3)3)* → Cu* + P(CH3)3*", "values": "as above"}, {"step": "P(CH3)3* → P(CH3)3(g)", "values": "as above"}, {"step": "Cu* → Cu(s)", "values": "as above"}]}, "by_thermodynamics": {"about": "Each reactant's most favourable overall reaction by itself or with the film, whatever its rate, among the calculated solids and this network's gases, by rev-vdW-DF2's free energy at 300 °C.", "Cu(P(CH3)3)Cp": {"reaction": "2 Cu(s) + Cu(P(CH3)3)Cp(g) → Cu3P(s) + 9/2 C(s) + 7/2 CH4(g)", "agreement": "The functionals agree on the sign at 300 °C, where they differ by up to 0.92 eV, or 18% of its mean size."}, "O2": {"reaction": "4 Cu(s) + O2(g) → 2 Cu2O(s)", "agreement": "The functionals agree on the sign at 300 °C, where they differ by up to 1.23 eV, or 66% of its mean size."}}, "decomposition_in_the_gas": {"method": "Single points in Gaussian bases in our DFT code, on PBE0-D3(BJ) structures, for the single steps that a search with the learned potential OrbMol-v2 found likeliest. Saddles have transition-state theory's rates, and bonds that break without one a ceiling, from rejoining at every collision. The rates are for 10 Pa of the vapour in 100 Pa of N2, and are forward ones alone, so less is lost where the products rejoin. Surfaces, chains and routes of several steps aren't counted, and can be far faster. Against 5 measured rates of silanes' and aluminium alkyls' eliminations at high pressure, the rates were off by a mean factor of 18.1 in ωB97M-V, 19.8 in PBE0-D3(BJ) and 86.0 in r²SCAN-D4. As free-energy barriers, in ωB97M-V, 8 differences between them of over 0.2 eV (0.68 on average) were 29% off, and 100% had the right sign. So ωB97M-V missed our pass mark (tenfold, with differences under 50% off and 85% right in sign). No transition metal's rate was checked, nor the slowing at low pressure. These rates aren't in the simulation.", "Cu(P(CH3)3)Cp": {"fastest_at_400_°C": "Cu(P(CH3)3)Cp → CuCp + P(CH3)3", "doubts": ["Some of these results are doubtful; see the notes after them."], "log10 of a ceiling on the calculated channels' forward rate per second at 200, 300 and 400 °C": {"ωB97M-V": [-5.2, -1.2, 1.6], "PBE0-D3(BJ)": [-7.0, -2.7, 0.3], "r²SCAN-D4": [-10.7, -5.7, -2.3], "ωB97M(2)": [-9.4, -4.7, -1.4], "CCSD(T)": [-8.1, -3.6, -0.4]}, "notes_on_the_results": {"doubts": ["ωB97M-V's energy of Cu(P(CH3)3)Cp → CuCp + P(CH3)3 is 26 kJ/mol below CCSD(T)'s 240 (both electronic), so the main value is unsure."]}}, "O2": {"fastest_at_400_°C": "O2 → 2 O", "log10 of a ceiling on the calculated channels' forward rate per second at 200, 300 and 400 °C": {"ωB97M-V": [-48.3, -38.7, -32.0], "PBE0-D3(BJ)": [-49.1, -39.4, -32.5], "r²SCAN-D4": [-51.4, -41.2, -34.1], "ωB97M(2)": [-47.9, -38.4, -31.7], "CCSD(T)": [-45.8, -36.6, -30.2]}}}}, "simulated_growth": {"about": "Simulated every 25 °C. Growth is the metal's atoms a nm² in the last cycle, and counts from 0.15. It's unlimited, as in chemical vapour deposition, if it's over 30 or if a dose of the precursor by itself still deposits over a quarter as much after 200 to 1,900 s of it, on the shared steps, which lack any traps or routes that this cycle's add. That deposit may then still be changing, by tenfold or more. What one reactant deposits otherwise is named at about that share, and etching is a net loss of the metal. Such rates assume an endless supply of gas. Self-limited growth needn't be saturated, since the cycle may clear the residues that stop a reactant by itself. A window is where growth is self-limited, the metal's share of the deposit is within 9 at.% of the film's, the precursor doesn't go on depositing with its residues, and no foreign solid is named. One is named only if it's favoured at the end of every dose (in unlimited growth, of the precursor's), among the elements and the incomplete set of compounds, nearly all binary, that were calculated. The face also has to hold over one atom a nm² of each of its foreign elements, even if only in whole ligands, so a solid may be favoured within a window too. Of several, the one that gains most for each of its atoms is named, though another may be more stable. All four functionals put every checked deposition from a halide, a carbonyl or RuO4 too far uphill, by about half of its enthalpy's mean size, so a lack of growth, or etching, may be false even where they agree.", "doubt": "With O2 or O3 alone, all 12 checked published processes of Co, Cu, Ni and W gave oxides, which can't grow in these cycles, so the growth of metallic Cu is probably false. As the precursor lands, a ligand already lets go of much of its hold on the metal, so its binding includes that, and its first barriers aren't those of the whole molecule. Whether a search finds such a form is partly chance, and can make similar precursors' binding differ by over 2 eV. The precursor's carbon has no sink in the model's main runs, so any that stays shuts the face, and limits the growth by assumption. A lack of deposition by the precursor alone, or a window's upper end, is therefore no sign that it's stable. In the other limit, if its carbon can also become graphite with no barrier, which may be too easy, the precursor alone first goes on depositing at 400 °C in rev-vdW-DF2. Only bare C atoms and chains become graphite, so any other fragments can jam the face, and delay that by over 100 K. Near or below the simulated amounts of O*, DFT's layers rebuild the face or react, so their saturation is unsure, and a real face may go on reacting. Whether rev-vdW-DF2 has a window rests on which adsorbates are assumed to crowd each other.", "rev-vdW-DF2": {"outcomes": {"50 to 100 °C": "no growth of Cu, with solid C favoured", "125 to 175 °C": "self-limited growth, with solid C favoured", "200 to 650 °C": "self-limited growth"}, "°C": [100, 150, 200, 250, 300, 350, 400], "Cu in a cycle": [0.0096, 0.83, 4.3, 5.0, 4.9, 5.0, 5.3], "Cu from the precursor alone, with no sink for its carbon": [0, 0, 0, 0, 0.016, 0.029, 0.028], "Cu from the precursor alone, if its residues can form solids, and its carbon graphite, with no barrier": [0, 0, 0, 0, 0.016, 0.028, 0.22], "C left in broken ligands by its first dose": [0, 0, 0, 0.043, 0.81, 3.0, 6.0], "at_100_°C_where_the_cycles_give_no_growth": {"left_on_each_nm2": {"O*": 8.8, "CHCHCCO*": 3.8, "cyclo[C(O)CCHCHCH]*": 0.18}, "most_limiting_step": "CHCHCCO* → CCO* + C2H2*, in the dose and purge of O2. Its barrier on the bare face is 1.23 eV. Made ten times faster both ways, it raises the growth a few cycles later from 0.0096 to 0.19, the most of 29 tried that pile up no residue. Over the last 20 of 200 more cycles the mean growth is 0.15 with that haste, and 0.0095 without."}}, "r²SCAN+rVV10": {"outcomes": {"50 to 125 °C": "no growth of Cu, with solid C favoured", "150 to 200 °C": "self-limited growth, with solid C favoured", "225 to 650 °C": "self-limited growth"}, "°C": [100, 150, 200, 250, 300, 350, 400], "Cu in a cycle": [0, 0.54, 2.6, 5.8, 5.6, 5.5, 6.0], "Cu from the precursor alone, with no sink for its carbon": [0, 0, 0, 0, 0.015, 0.024, 0.027], "Cu from the precursor alone, if its residues can form solids, and its carbon graphite, with no barrier": [0, 0, 0, 0, 0.016, 0.02, 0.65], "C left in broken ligands by its first dose": [0, 0, 0, 0.035, 0.71, 2.8, 5.6], "at_125_°C_where_the_cycles_give_no_growth": {"left_on_each_nm2": {"O*": 8.8, "CHCHCCO*": 3.4, "cyclo[C(O)CCHCHCH]*": 0.22, "CHCHCCHO*": 0.19}, "most_limiting_step": "CHCHCCO* → CCO* + C2H2*, in the dose and purge of O2. Its barrier on the bare face is 1.23 eV. Made ten times faster both ways, it raises the growth a few cycles later from 0.086 to 0.39, the most of 28 tried that pile up no residue. Over the last 20 of 200 more cycles the mean growth is 0.28 with that haste, and 0.081 without."}}, "optB88-vdW": {"outcomes": {"50 to 125 °C": "no growth of Cu, with solid C favoured", "150 to 175 °C": "self-limited growth, with solid C favoured", "200 °C": "self-limited growth", "225 to 275 °C": "self-limited growth, with solid C favoured", "300 to 650 °C": "self-limited growth"}, "°C": [100, 150, 200, 250, 300, 350, 400], "Cu in a cycle": [0.013, 0.5, 4.0, 4.3, 4.8, 5.1, 5.5], "Cu from the precursor alone, with no sink for its carbon": [0, 0, 0, 0, 0.0084, 0.028, 0.026], "Cu from the precursor alone, if its residues can form solids, and its carbon graphite, with no barrier": [0, 0, 0, 0, 0.0084, 0.024, 0.15], "still_changing_in_the_last_cycle": "50 °C", "C left in broken ligands by its first dose": [0, 0, 0, 0.014, 0.3, 2.2, 5.8], "at_125_°C_where_the_cycles_give_no_growth": {"left_on_each_nm2": {"O*": 8.7, "CHCHCCO*": 3.0, "cyclo[C(O)CCHCHCH]*": 0.77}, "most_limiting_step": "CHCHCCO* → CCO* + C2H2*, in the dose and purge of O2. Its barrier on the bare face is 1.27 eV. Made ten times faster both ways, it raises the growth a few cycles later from 0.14 to 0.46, the most of 38 tried that pile up no residue. Over the last 20 of 200 more cycles the mean growth is 0.33 with that haste, and 0.15 without."}}, "RPBE": {"outcomes": {"50 to 350 °C": "no growth of Cu, with solid Cu2O favoured", "375 to 650 °C": "no growth of Cu"}, "°C": [100, 150, 200, 250, 300, 350, 400], "Cu in a cycle": [0, 0, 0, 0.006, 0.0094, 0.014, 0.02], "Cu from the precursor alone, with no sink for its carbon": [0, 0, 0, 0, 0, 0, 0], "Cu from the precursor alone, if its residues can form solids, and its carbon graphite, with no barrier": [0, 0, 0, 0, 0, 0, 0], "C left in broken ligands by its first dose": [0, 0, 0, 0, 0, 0, 0], "at_400_°C_where_the_cycles_give_no_growth": {"left_on_each_nm2": {"O*": 6.7}, "most_limiting_step": "Cu(P(CH3)3)(Cp)* → Cu(P(CH3)3)* + (Cp)*, in the dose and purge of Cu(P(CH3)3)Cp. Its barrier on the bare face is 0.08 eV. Made ten times faster both ways, it raises the growth a few cycles later from 0.02 to 0.17, the most of 35 tried that pile up no residue. Over the last 20 of 200 more cycles the mean growth is 0.17 with that haste, and 0.02 without."}}, "rev-vdW-DF2, if every adsorbate crowds every other": {"50 to 100 °C": "no growth of Cu, with solid C favoured", "125 to 375 °C": "no growth of Cu, with solid CuO favoured", "400 °C": "no growth of Cu, with solid Cu2O favoured", "425 to 650 °C": "self-limited growth"}}, "one_simulated_cycle": {"about": "Cycle 22 of rev-vdW-DF2's simulation at 300 °C, on each nm². Only the largest amounts are given.", "doses": [{"dose": "Cu(P(CH3)3)Cp", "gases_given_off_less_taken_up": {"Cu(P(CH3)3)Cp(g)": -4.9, "P(CH3)3(g)": 4.9, "CO(g)": 4.0, "H2O(g)": 3.4, "C2H2(g)": 1.1, "CO2(g)": 0.59, "CpH(g)": 0.16}, "left_after_its_purge": {"(Cp)*": 1.6, "CHCHCHC*": 1.2, "Cu(cyclo[CCHCHCHCH])*": 0.48, "CCO*": 0.28, "cyclo[CCHCHCHCH]*": 0.14, "C2*": 0.13}}, {"dose": "O2", "gases_given_off_less_taken_up": {"O2(g)": -22, "CO2(g)": 13, "H2O(g)": 6.5, "CO(g)": 2.4, "C2H2(g)": 0.26, "CH3CCH(g)": 0.14, "H2(g)": 0.026}, "left_after_its_purge": {"O*": 8.9}}]}, "simulated_window_up_to_400_°C": {"rev-vdW-DF2": "200 to 400 °C", "r²SCAN+rVV10": "225 to 400 °C", "optB88-vdW": "200 and 300 to 400 °C", "RPBE": "none", "agreement": "The functionals disagree on whether there is one.", "rev-vdW-DF2, if every adsorbate crowds every other": "none", "what the precursor's own deposition leaves of each window if its carbon can also become graphite with no barrier": {"rev-vdW-DF2": "200 to 400 °C", "r²SCAN+rVV10": "225 to 400 °C", "optB88-vdW": "200 and 300 to 400 °C"}, "caveat": "Within rev-vdW-DF2's window, a long dose of the precursor by itself favours solid C. It might go on decomposing on that solid, which the model can't show, so a real window may end far lower.", "solids_within_a_cycle": "At 300 °C rev-vdW-DF2 favours solid C after Cu(P(CH3)3)Cp, by 1.86 eV an atom; and CuO after O2, by 0.33 eV an atom. The model keeps such atoms on top, for another dose to remove, so a real film may be less pure, or that solid.", "self-limited growth, without the window's other conditions": {"rev-vdW-DF2": "125 to 400 °C", "r²SCAN+rVV10": "150 to 400 °C", "optB88-vdW": "150 to 400 °C", "RPBE": "none"}}}